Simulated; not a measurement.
{"formula": "SnTeSe4", "space_group": "P2/m", "property": "orbital make-up of the electronic states", "method": {"name": "r²SCAN+rVV10, with Löwdin's projections of the states", "program": "our DFT code", "known_error": "In our tests on 61 crystals, our DFT code and VASP agreed within 0.05 eV on a centre and 1 point on a share nine times in ten, but another choice of orbitals often changes a share by 10 to 60% of itself, and typically moves a centre by 0.1 eV, or by 0.3 for an early metal's d and 0.7 for a metal's p."}, "notes": ["Our DFT code projects the states on free atoms' orbitals, made orthogonal by Löwdin's method, and our own script averages over energy, so counts and shares are approximate.", "A shell's centre is the mean energy of the middle 80% of its filled states, over all its element's atoms, and its marks are the means around their 10% and 90% points. Its count includes its share of the bonds, so a formally empty shell has one too.", "Energies are from the Fermi level, and states are counted down to −17 eV. A shell may have gaps between its marks, so its centre is a mean and needn't be a level. Weight in a distant band can pull a mark far out, and the centre too.", "Densities of states are of both spins, and are converged to about 5%, except beside narrow peaks and in dips. Those at the Fermi level are averaged over about 0.1 eV, so beside a steep edge they take in its tail.", "The rest of the states lies in shells that aren't named, such as most elements' outer s, or in no orbital, as between the atoms.", "These states are calculated without spin–orbit coupling, which would split Se 4p, Sn 5p and Te 5p."], "caution": "The crystal's structure or ground state is in some doubt; see the notes after the results.", "structure": {"cell": {"a": 6.713, "b": 3.881, "c": 6.655, "beta": 109.32}, "sites": [["Sn", "1a", 0, 0, 0], ["Te", "1e", 0.5, 0.5, 0], ["Se", "2m", 0.2383, 0, 0.7379], ["Se", "2n", 0.2399, 0.5, 0.2545]], "relaxed_in": "r²SCAN+rVV10", "starting_structure": "a calculated one from the Alexandria database"}, "values": {"filled_shells": {"Sn 5s": {"electrons_per_atom": 1.3, "centre_eV": -7.93, "lower_mark_eV": -13.6, "upper_mark_eV": -6.2}, "Sn 5p": {"electrons_per_atom": 2.1, "centre_eV": null, "lower_mark_eV": null, "upper_mark_eV": -2.3}, "Te 5s": {"electrons_per_atom": 2.0, "centre_eV": -11.41, "lower_mark_eV": -15.0, "upper_mark_eV": -2.7}, "Te 5p": {"electrons_per_atom": 3.2, "centre_eV": null, "lower_mark_eV": null, "upper_mark_eV": -2.8}, "Se 4p": {"electrons_per_atom": 4.4, "centre_eV": -2.55, "lower_mark_eV": -5.7, "upper_mark_eV": -0.8}}, "states_at_the_fermi_level_per_eV_per_atom": 0.044, "mean_states_per_eV_per_atom_in_ranges_from_the_fermi_level": {"−1.5 to 0 eV": 0.68, "−0.3 to 0 eV": 0.27, "0 to 0.3 eV": 0.02, "0 to 1.5 eV": 0.23}, "shares_at_the_fermi_level_percent": {"Se 4p": 82, "Te 5s": 11, "Sn 5s": 4, "Sn 5p": 1, "Te 5p": 1, "the rest": 2}, "states_at_the_fermi_level_per_eV_per_atom_of_its_element": {"Sn 5s": 0.011, "Sn 5p": 0.002, "Te 5s": 0.029, "Te 5p": 0.001, "Se 4p": 0.054}}, "ground_state": {"method": "r²SCAN+rVV10", "program": "our DFT code", "energy_above_hull_meV_per_atom": 19, "magnetic_order": "none"}, "notes_on_the_results": {"notes": ["Part of Sn 5p lies far down, among the s bands, which pull its lower mark down to −13.5 eV, and can pull its centre too, which comes out at −5.63 eV, so neither is given as a value.", "Part of Te 5p lies far down, among the s bands, which pull its lower mark down to −10.3 eV, and can pull its centre too, which comes out at −4.86 eV, so neither is given as a value.", "Within 1.5 eV of the Fermi level the density of states, per eV and atom and averaged over about 0.1 eV, is highest (1.17) at −0.95 eV. It stays above half of that from −2.53 to −0.78 eV, which reaches beyond those 1.5 eV. Within 1.5 eV of the Fermi level it is lowest (0.020) at +0.10 eV.", "The remaining notes are on the crystal's structure and ground state.", "The ground state's bands, in r²SCAN+rVV10, touch or overlap only slightly, and that functional can close a real gap."]}, "run_times": {"this_property": ["Our DFT code, r²SCAN+rVV10 single point with density of states (6 atoms, 324 k-points, 2,057-point k-mesh for the density of states): 25 s on 16 vCPUs (AMD EPYC)."]}}